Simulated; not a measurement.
{"formula": "C14H15N5O4", "space_group": "P-1", "property": "relaxed structure and formation energy", "method": {"name": "r²SCAN+rVV10", "program": "dft", "known_error": "On molecular and organic crystals with hydrogen in our tests, none with a Hubbard U, it put 14 formation energies 0.1 eV per atom below their measured enthalpies, and made volumes 5% too small, on average. Its competing phases and elements may have used any of our builds. Put on one zero, their energies agreed within 0.13 meV per atom in nine of ten, but about one magnetic run in fifty ended in another state."}, "notes": ["The hull is built from a list of measured and predicted phases of these elements, in the same method. Most of those were relaxed by a learned potential and then loosely by DFT, which in a few left the potential's cell as it was.", "The formation energy leaves out zero-point energy, which matters with so much hydrogen, and in our tests those of compounds rich in N–H bonds lay 0.06 to 0.19 eV per atom below their measured enthalpies.", "The cohesive energy is relative to free atoms, and not to free molecules.", "An organic compound can lie far above the hull and still keep, since its bonds change only over high barriers.", "The groups are judged by their atoms' distances, and leave out bonds to metals.", "A label such as C1 counts that element's sites, in the structure's order.", "The formation energy is relative to graphite, H₂ molecules, O₂ molecules and N₂ molecules.", "Our list of phases has no other structure of this formula, so none was compared."], "caution": "Some of these results are doubtful; see the notes after them.", "values": {"formation_energy_eV_per_atom": -0.135, "energy_above_hull_meV_per_atom": 326, "cohesive_energy_eV_per_atom": 4.83, "band_gap_eV": 1.22, "gap_is_direct": true, "least_direct_gap_eV": 1.22, "density_g_per_cm3": 1.5, "volume_Å3_per_atom": 9.24, "magnetic_order": "none", "covalent_groups_of_non_metals_per_formula_unit": {"C14H15N5O4": 1}, "dimensions_of_bonding": 0, "is_polar": false, "nearest_neighbours_Å": {"H–N": 1.03, "C–H": 1.08, "O–N": 1.22, "C–O": 1.24, "C–N": 1.29, "C–C": 1.38}, "neighbours": {"C1": "3 H at 1.09 Å and 1 O at 1.43 Å", "C2 and C8": "1 H at 1.08 to 1.09 Å, 1 N at 1.29 to 1.36 Å and 1 C at 1.38 to 1.44 Å (N–C–C 104 to 122°)", "C3": "3 H at 1.09 Å and 1 C at 1.47 Å", "C4": "2 H at 1.09 Å (107° apart), 1 N at 1.45 Å and 1 C at 1.52 Å (N–C–C 113°)", "C5 and C10": "2 N at 1.31 to 1.42 Å and 1 C at 1.38 to 1.47 Å", "C6": "1 O at 1.35 Å and 2 C at 1.40 Å", "C7": "3 C (2 at 1.40 and 1 at 1.44 Å)", "C9, C11, C13 and C14": "1 H at 1.08 Å and 2 C at 1.38 to 1.40 Å (C–C–C 120 to 121°)", "C12": "1 O at 1.24 Å, 1 N at 1.34 Å (O–C–N 123°) and 1 C at 1.52 Å", "H1, H2, H3, H4, H5, H6, H7, H8, H9, H10, H11, H13, H14 and H15": "1 C at 1.08 to 1.09 Å", "H12": "1 N at 1.03 Å, facing 1 O at 1.89 Å (N–H···O 178°)", "O1 and O2": "1 N at 1.22 to 1.24 Å", "O3": "2 C at 1.35 and 1.43 Å (118° apart)", "O4": "1 C at 1.24 Å", "N1": "1 C at 1.29 Å and 1 N at 1.37 Å (C–N–N 116°)", "N2": "2 O at 1.22 and 1.24 Å (124° apart) and 1 C at 1.42 Å", "N3": "1 H at 1.03 Å, 1 C at 1.34 Å and 1 N at 1.37 Å (C–N–N 120°)", "N4": "3 C (1 at 1.36, 1 at 1.38 and 1 at 1.45 Å)", "N5": "2 C at 1.31 and 1.36 Å (105° apart)"}, "lowest_mixture_of_other_formulas": [{"formula": "NH4CH2O2N", "space_group": "Ibam", "share_of_atoms": 0.579, "formation_energy_eV_per_atom": -0.731, "structure_is_from": "the Materials Project"}, {"formula": "C", "share_of_atoms": 0.316}, {"formula": "NH3", "space_group": "P2_13", "share_of_atoms": 0.105, "formation_energy_eV_per_atom": -0.365, "structure_is_from": "the Materials Project"}], "energy_above_that_mixture_meV_per_atom": 326}, "structure": {"cell": {"a": 4.273, "b": 12.724, "c": 13.041, "alpha": 84.15, "beta": 88.78, "gamma": 84.43}, "sites": [["C", "2i", 0.0459, 0.1578, 0.0234], ["C", "2i", 0.094, 0.5842, 0.3065], ["C", "2i", 0.1346, 0.2862, 0.264], ["C", "2i", 0.2966, 0.2331, 0.4903], ["C", "2i", 0.2787, 0.9298, 0.683], ["C", "2i", 0.2887, 0.2984, 0.9282], ["C", "2i", 0.3108, 0.6239, 0.2288], ["C", "2i", 0.3303, 0.9036, 0.5839], ["C", "2i", 0.351, 0.405, 0.9192], ["C", "2i", 0.3636, 0.1979, 0.3033], ["C", "2i", 0.3765, 0.7302, 0.219], ["C", "2i", 0.388, 0.3461, 0.4883], ["C", "2i", 0.4274, 0.2306, 0.8583], ["C", "2i", 0.4507, 0.5572, 0.158], ["H", "2i", 0.0274, 0.5038, 0.3035], ["H", "2i", 0.0439, 0.8705, 0.0454], ["H", "2i", 0.0817, 0.7096, 0.6899], ["H", "2i", 0.0412, 0.2357, 0.4867], ["H", "2i", 0.1276, 0.8482, 0.9146], ["H", "2i", 0.0823, 0.2793, 0.1839], ["H", "2i", 0.2385, 0.3606, 0.2687], ["H", "2i", 0.2652, 0.1113, 0.0477], ["H", "2i", 0.2434, 0.4565, 0.9739], ["H", "2i", 0.2301, 0.935, 0.5106], ["H", "2i", 0.266, 0.7835, 0.2716], ["H", "2i", 0.296, 0.4795, 0.564], ["H", "2i", 0.3668, 0.1885, 0.5634], ["H", "2i", 0.3853, 0.1478, 0.8644], ["H", "2i", 0.4006, 0.4749, 0.1626], ["O", "2i", 0.0334, 0.0276, 0.8035], ["O", "2i", 0.1163, 0.9402, 0.3558], ["O", "2i", 0.0933, 0.2682, 0.0055], ["O", "2i", 0.4141, 0.6179, 0.5729], ["N", "2i", 0.0253, 0.358, 0.6244], ["N", "2i", 0.0534, 0.0105, 0.7131], ["N", "2i", 0.2365, 0.4036, 0.5579], ["N", "2i", 0.4397, 0.1782, 0.4065], ["N", "2i", 0.467, 0.8678, 0.7521]], "relaxed_in": "r²SCAN+rVV10", "before_relaxation": {"source": "a measured one from the Crystallography Open Database", "space_group": "P-1", "cell": {"a": 4.337, "b": 12.977, "c": 13.214, "alpha": 84.92, "beta": 87.35, "gamma": 84.61}, "sites": [["C", "2i", 0.0433, 0.1571, 0.0202], ["C", "2i", 0.0929, 0.5848, 0.3044], ["C", "2i", 0.1539, 0.2866, 0.26], ["C", "2i", 0.2805, 0.2403, 0.486], ["C", "2i", 0.2841, 0.9262, 0.6804], ["C", "2i", 0.2856, 0.2963, 0.9269], ["C", "2i", 0.3128, 0.6255, 0.2275], ["C", "2i", 0.3453, 0.8976, 0.584], ["C", "2i", 0.3473, 0.4005, 0.9206], ["C", "2i", 0.3741, 0.2006, 0.3022], ["C", "2i", 0.3787, 0.7294, 0.2205], ["C", "2i", 0.383, 0.3497, 0.4873], ["C", "2i", 0.4237, 0.2314, 0.8556], ["C", "2i", 0.4533, 0.5617, 0.1553], ["H", "2i", 0.0342, 0.5164, 0.3021], ["H", "2i", 0.0361, 0.8656, 0.0416], ["H", "2i", 0.0437, 0.7139, 0.7009], ["H", "2i", 0.0534, 0.2452, 0.4782], ["H", "2i", 0.1064, 0.8542, 0.9229], ["H", "2i", 0.12, 0.2773, 0.1887], ["H", "2i", 0.2403, 0.3531, 0.2645], ["H", "2i", 0.241, 0.1171, 0.0357], ["H", "2i", 0.2523, 0.4453, 0.9685], ["H", "2i", 0.2553, 0.9278, 0.5229], ["H", "2i", 0.2861, 0.7739, 0.2689], ["H", "2i", 0.292, 0.4681, 0.566], ["H", "2i", 0.3265, 0.2006, 0.5518], ["H", "2i", 0.3822, 0.1605, 0.8593], ["H", "2i", 0.4107, 0.491, 0.1585], ["O", "2i", 0.0287, 0.0267, 0.7977], ["O", "2i", 0.0848, 0.9415, 0.3613], ["O", "2i", 0.0895, 0.2657, 0.0048], ["O", "2i", 0.4184, 0.616, 0.5731], ["N", "2i", 0.0223, 0.3599, 0.6249], ["N", "2i", 0.0626, 0.0092, 0.7084], ["N", "2i", 0.237, 0.4055, 0.5587], ["N", "2i", 0.4336, 0.1844, 0.4041], ["N", "2i", 0.4565, 0.8667, 0.7514]]}}, "measured": ["Measured at 100 K: a = 4.337 Å, b = 12.977 Å, c = 13.214 Å, α = 84.92°, β = 87.35° and γ = 84.61° (Fun et al., Acta Crystallographica E, 2012; COD 2236394). The relaxed volume is 4.8% smaller. In the measured cell, the relaxed fractional coordinates put every atom but H within 0.16 Å of its measured place, and every H within 0.27 Å. A measured place of H is often rough, above all where it was found with X-rays, which hardly see H and put it too near the atom that it is bonded to."], "notes_on_the_results": {"notes": ["DFT reaches this structure both by itself and after a learned potential has taken the relaxation's first steps. No distortion of lower symmetry was looked for, except any that an order of spins or orbitals brings, so the crystal may be unstable against one.", "The strongest bonds, judged by their lengths, form separate C₁₄H₁₅O₄N₅ groups, and the shortest contact between those is H–O at 1.89 Å. Between atoms other than H it is O–N at 2.93 Å.", "No moments survive from a start with parallel spins.", "The band gap is direct, at the zone-boundary point k = (0.5, 0, 0). The conduction bands are as low at the zone-boundary point k = (0.5, 0.5, 0), to within 0.01 eV. Here k is in the reciprocal axes of the conventional cell.", "In our tests on crystals of molecules, so narrow a gap in r²SCAN+rVV10 was typically 25 to 40% narrower than HSE06's, which may itself be too narrow."]}, "run_times": {"relaxation_and_ground_state": ["The learned potential PET-MAD, first guess at the structure, which DFT may not use (76 atoms): 74 s on 4 vCPUs (AMD EPYC).", "r²SCAN+rVV10 single point, 2 runs (76 atoms, spin-polarised): 13 s (12 k-points) and 15 s (16 k-points) on 16 vCPUs (AMD EPYC).", "r²SCAN+rVV10 relaxation, 4 runs (76 atoms): from 21 s (16 k-points, 2 steps) to 61 s (12 k-points, 16 steps) on 16 vCPUs, summing to 3.1 min.", "r²SCAN+rVV10 single point with band energies, 2 runs (76 atoms, 16 k-points): 15 s (bands at 45 k-points) and 30 s (bands at 94 k-points) on 16 vCPUs (AMD EPYC).", "Together these used 75 vCPU-minutes."]}}